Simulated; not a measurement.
{"formula": "NaLi2TlI4", "space_group": "I-42m", "property": "refractive index and optical absorption", "method": {"name": "r²SCAN+rVV10 by independent particles, moved to HSE06's gap, without excitons, local fields, phonons or spin–orbit coupling", "program": "dft", "known_error": "In our tests on 54 crystals with direct gaps over 1.2 eV, it missed the refractive index measured below the gap by 3% on average, while Abbe numbers were about a quarter too high, and absorption near the edge was often only half the measured."}, "notes": ["If p, d or f levels of Tl and I form a band edge, spin–orbit coupling mixes them, which can brighten a weak or forbidden transition, though not one that parity forbids, and can shrink the spread between polarisations.", "The onsets share the error of HSE06's gap. In our tests on ten halides of Tl or Pb, HSE06 without spin–orbit coupling missed the measured gap by 0.3 eV on average, either way.", "In our tests on five halides of Tl or Pb, HSE06's gap with the coupling was 0.4 to 1.0 eV narrower than the measured one.", "Coordinates of k are in the reciprocal axes of the conventional cell.", "The remaining notes are on the crystal's structure and ground state.", "Without spin–orbit coupling, the gap in r²SCAN+rVV10 of a halide of Tl or Pb is typically about 10% too narrow.", "With spin–orbit coupling a gap in r²SCAN+rVV10 is usually too narrow, so it needn't be nearer the real one than the gap without."], "caution": "Some of these results are doubtful; see the notes after them.", "values": {"refractive_index_at_long_wavelengths": 1.85, "electronic_permittivity": 3.41, "refractive_index_at_589_nm": 1.91, "refractive_index_at_589_nm_by_polarisation": {"across c": 1.9, "along c": 1.93}, "birefringence_at_long_wavelengths": 0.031, "birefringence_at_589_nm": 0.035, "abbe_number": 18, "onset_of_direct_absorption_at_1_per_μm_eV": 4.19, "onset_above_band_gap_eV": 0.23, "onset_of_direct_absorption_at_10_per_μm_eV": 4.23, "direct_absorption_at_589_nm_per_μm": 0, "efficiency_of_an_ideal_solar_cell_0.5_μm_thick_by_direct_absorption_percent": 0.0}, "structure": {"cell": {"a": 6.731, "c": 14.261}, "sites": [["Na", "2a", 0, 0, 0], ["Li", "4d", 0, 0.5, 0.25], ["Tl", "2b", 0, 0, 0.5], ["I", "8i", 0.2287, 0.2287, 0.1489]], "relaxed_in": "r²SCAN+rVV10", "starting_structure": "a calculated one from the Alexandria database"}, "ground_state": {"method": "r²SCAN+rVV10", "program": "dft", "energy_above_hull_meV_per_atom": 104, "magnetic_order": "none"}, "notes_on_the_results": {"notes": ["Every transition is moved up by 0.47 eV, which makes the least direct gap 4.19 eV, as in HSE06. The band gap in HSE06 is 3.95 eV, and without phonons nothing is absorbed between the two.", "The transition across r²SCAN+rVV10's least direct gap, at a point near k = (0.46, 0, 0.05), is weak: its Kane energy 2|p|²/m is 0.61 eV, as a mean over polarisations (0.92 across c and 0.00 along c). The first transition at that point whose mean Kane energy is 1 eV or more lies 0.89 eV higher. But absorption is strong just above that gap, so the transition across the least direct gap doesn't describe the edge.", "Some polarisation reaches 1 per μm at 4.19 eV, and at 4.28 eV all of them do, a spread of 0.09 eV. By axis, it is first reached at 4.19 eV across c and 4.28 eV along c.", "Up to 11 eV, the mean ε₂, smoothed by 0.1 eV, has peaks of 1.7 at 4.6 eV, 5.4 at 5.8 eV and 5.2 at 8.5 eV.", "Spin–orbit coupling, which is left out, narrows the least direct gap by 0.41 eV, and may move the onsets by as much."]}, "run_times": {"this_property": ["HSE06 single point with band energies (8 atoms, 16 k-points, bands at 4 k-points): 16 s on 16 vCPUs (Intel Xeon).", "r²SCAN+rVV10 single point with independent-particle optics (8 atoms, 75 k-points, 103 bands, k·p interpolation between the k-points): 34 s on 4 vCPUs (Intel Xeon).", "r²SCAN+rVV10 single point with independent-particle optics (8 atoms, 75 k-points, 1 k-point for the optics, 25 empty bands): 46 s on 4 vCPUs (Intel Xeon).", "Together these used 9.6 vCPU-minutes."]}}